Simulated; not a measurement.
{"formula": "K3TcO2(CN)4", "space_group": "P-1", "property": "effective masses", "method": {"name": "r²SCAN without spin–orbit coupling or phonons, as the bare bands' conductivity masses, averaged over each edge's carriers at 300 K", "program": "The DFT code and BoltzTraP2 26.3.1"}, "notes": ["A carrier's mass is the harmonic mean over directions.", "The distance to the next band is the least at one k-point, among the states within 0.1 eV of the edge.", "A density-of-states mass gives the effective density of states at 300 K, and can lie under the conductivity mass where a band isn't parabolic.", "Values are capped at 50 mₑ. A heavier mass is only rough, and the interpolation's noise can make it far too light.", "Coordinates of k are in the reciprocal axes of the conventional cell.", "The remaining notes are on the crystal's structure and ground state.", "The gap in r²SCAN is typically 20 to 30% too narrow, by our tests."], "caution": "Some of these results are doubtful; see the notes after them.", "values": {"electron_mass_mₑ": 17, "electron_masses_by_direction_mₑ": {"at 17° from [10−1]": 9.7, "at 3° from [101]": 21, "at 11° from the normal to the ac plane": 34}, "electron_density_of_states_mass_mₑ": 16, "effective_density_of_conduction_states_at_300_K_per_cm3": 1.6e+21, "conduction_bottom_at": "zone-boundary point k = (0.5, 0, 0)", "distance_to_the_next_conduction_band_eV": 0.0, "hole_mass_mₑ": 27, "hole_masses_by_direction_mₑ": {"at 8° from [110]": 16, "at 18° from [101]": 24, "at 15° from [1−1−1]": "over 50"}, "hole_density_of_states_mass_mₑ": 19, "effective_density_of_valence_states_at_300_K_per_cm3": 2.1e+21, "valence_top_at": "zone-boundary point k = (0.5, 0, 0)", "distance_to_the_next_valence_band_eV": 0.81}, "structure": {"cell": {"a": 6.285, "b": 6.979, "c": 7.447, "alpha": 108.07, "beta": 109.95, "gamma": 104.39}, "sites": [["K", "1a", 0, 0, 0], ["K", "2i", 0.457, 0.6652, 0.3016], ["Tc", "1g", 0, 0.5, 0.5], ["C", "2i", 0.1003, 0.4012, 0.7493], ["C", "2i", 0.3267, 0.7939, 0.672], ["O", "2i", 0.1612, 0.366, 0.391], ["N", "2i", 0.1537, 0.3405, 0.8808], ["N", "2i", 0.4912, 0.0527, 0.2542]], "relaxed_in": "r²SCAN", "starting_structure": "a measured one from the Crystallography Open Database"}, "ground_state": {"method": "r²SCAN", "program": "dft", "energy_above_hull_meV_per_atom": 194, "magnetic_order": "none"}, "notes_on_the_results": {"notes": ["Holes, whose edge lies at the zone-boundary point k = (0.5, 0, 0): 16.1 mₑ at 8° from [110], 23.5 at 18° from [101] and 180 at 15° from [1−1−1], with a harmonic mean of 27.1. Their density-of-states mass, with all bands and valleys, is 19.3 mₑ. At the edge's own wavevector, the next band lies 0.96 eV lower. Among the states within 0.1 eV of the edge, that vertical distance falls to about 0.81 eV."], "on_the_method": {"known_error": "We have no test on bands as narrow as its electrons' and holes', whose masses depend strongly on the functional, and whose real carriers often hop as small polarons."}}, "run_times": {"this_property": ["r²SCAN single point with band energies, 4 runs (14 atoms, 36 k-points): from 9 s (bands at 212 k-points) to 14 s (bands at 320 k-points) on 16 vCPUs (AMD EPYC), summing to 48 s.", "BoltzTraP2, band interpolation and Boltzmann transport (14 atoms, 3 bands, 302 irreducible k-points): 3 s on 4 vCPUs (AMD EPYC).", "Together these used 13 vCPU-minutes."]}}